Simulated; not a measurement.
{"material": "amorphous As₃₆Ga₂₈S₃₆", "nominal_atomic_percent": {"As": 36.0, "Ga": 28.0, "S": 36.0}, "how_its_cells_were_made": "A learned potential (a NEP) cooled 6 melts of about 100 atoms (starting temperature 1200 K) at 0.7 K/ps, under 0.3 GPa, and another, PET-MAD, annealed them. VASP, in r²SCAN+rVV10 without spin, then relaxed each glass's atoms and volume at 0 K. The melts were cooled under a load, which was chosen to bring six trial glasses near their measured densities. So fast a quench leaves more disorder than a real glass has, and the composition may really crystallise or unmix.", "cell": "Number 4 of 6. One cell's values scatter about the glass's.", "atoms_in_the_cell": {"As": 36, "Ga": 28, "S": 36}, "structure": {"method": "A learned potential's quench, last relaxed in r²SCAN+rVV10 by our DFT code.", "cubic_cell_side_angstrom": 13.434, "positions_angstrom": {"As": [[9.24, 0.14, 5.08], [5.56, 6.55, 9.86], [4.58, 4.27, 9.87], [0.41, 2.7, 6.77], [6.4, 3.26, 11.2], [0.03, 1.86, 2.91], [4.91, 12.66, 10.1], [11.34, 2.74, 6.65], [13.04, 5.32, 4.65], [8.72, 9.14, 3.48], [6.22, 2.39, 6.49], [8.49, 4.16, 8.72], [5.67, 4.81, 6.52], [12.08, 8.07, 9.31], [10.56, 10.79, 2.82], [7.88, 9.07, 1.1], [10.56, 7.47, 3.74], [11.06, 11.96, 4.95], [11.64, 5.16, 11.85], [7.81, 12.68, 3.28], [9.37, 10.35, 13.16], [1.12, 3.43, 4.55], [12.76, 4.32, 9.83], [11.04, 7.57, 11.48], [10.91, 4.16, 4.71], [13.31, 12.73, 4.37], [4.89, 2.07, 12.75], [8.09, 6.48, 9.65], [6.4, 0.81, 11.3], [8.5, 7.35, 7.36], [8.12, 5.07, 6.38], [7.92, 10.13, 11.19], [11.07, 2.32, 3.04], [12.34, 9.12, 3.08], [10.97, 6.96, 7.43], [10.92, 4.6, 8.26]], "Ga": [[3.36, 4.88, 11.88], [0.35, 10.33, 4.7], [5.72, 11.82, 4.31], [3.81, 7.62, 8.15], [0.62, 6.42, 9.28], [13.01, 13.25, 10.29], [2.77, 13.08, 11.07], [11.07, 13.33, 12.84], [11.49, 11.19, 7.31], [8.23, 12.33, 0.65], [1.1, 1.85, 12.19], [1.98, 10.29, 7.45], [5.58, 10.01, 1.18], [0.43, 5.67, 12.64], [5.12, 5.34, 4.14], [5.36, 1.87, 4.29], [5.79, 11.15, 11.77], [6.25, 2.6, 1.22], [5.59, 7.36, 12.22], [6.81, 5.68, 1.23], [8.16, 12.52, 7.06], [0.44, 0.25, 6.58], [3.93, 8.24, 4.82], [4.19, 13.22, 6.67], [12.61, 5.52, 2.29], [0.83, 11.87, 13.39], [9.06, 11.88, 9.95], [0.07, 8.74, 0.88]], "S": [[2.56, 10.06, 5.23], [5.33, 8.06, 6.53], [2.31, 0.24, 13.35], [1.68, 1.42, 10.04], [4.59, 5.89, 0.22], [10.61, 6.49, 1.74], [11.06, 11.88, 11.03], [9.39, 10.61, 7.89], [12.3, 1.5, 11.72], [7.79, 7.23, 13.18], [9.16, 0.81, 0.08], [13.17, 9.71, 6.89], [4.51, 9.33, 12.71], [4.01, 13.39, 4.32], [5.17, 9.83, 3.37], [12.19, 13.22, 8.12], [5.89, 12.19, 0.53], [8.02, 3.9, 0.86], [3.17, 6.48, 3.81], [8.3, 0.3, 8.92], [6.83, 6.56, 3.25], [1.73, 10.22, 1.18], [3.06, 9.48, 9.18], [5.98, 11.67, 6.6], [2.11, 6.26, 7.59], [2.21, 12.57, 7.65], [12.35, 12.42, 0.98], [1.92, 6.72, 11.27], [12.34, 3.35, 1.43], [0.98, 11.57, 11.04], [4.36, 1.77, 7.62], [1.75, 3.78, 13.17], [4.61, 3.43, 2.82], [7.26, 1.42, 3.01], [0.89, 6.6, 1.25], [12.71, 8.93, 12.24]]}}, "density": {"method": "The volume that VASP's r²SCAN+rVV10 gave after the learned potential's quench.", "known_error": "It was about 4% under the measured density in 32 chalcogenide glasses and films.", "g_per_cm3": 3.98}, "thermal_conductivity": {"method": "Calculated by the harmonic theory of Allen and Feldman, in r²SCAN+rVV10 without spin, by our plane-wave PAW DFT code. That relaxed the cell's atoms again at its volume, to 0.003 eV/Å, and found its force constants by perturbation theory, at 420 eV and Γ. They were interpolated to 4×4×4 wavevectors, with the long-ranged forces of the Born charges. A mode's diffusivity sums its couplings to the others by the heat flux, and we gave that sum's delta function a Gaussian's standard deviation of 0.65 meV, which is four spacings of the lower half of the modes. The modes have Bose–Einstein statistics, and the structure is frozen at every temperature. Anharmonicity, the long free paths of sound waves, any electrons' heat and a film's interfaces are left out.", "known_error": "It usually reads low, and it failed its check on changes. For about 35 chalcogenide glasses and films at room temperature, it gave a median of about 0.75 of the measured value, and 0.6 to 1.15 for eight in ten. Most bulk selenides read about 0.7, as did Ge₂Sb₂Te₅, the best-measured film, while one laboratory's films and two Te-rich glasses mostly read high. It followed the changes among bulk Ge–Ga–Se glasses, but among like tellurides it did worse than assuming none. Other temperatures are unchecked, and many such glasses soften or crystallise below 600 K.", "at_300_k_w_per_m_k": 0.211, "along_x_y_and_z_at_300_k_w_per_m_k": [0.196, 0.227, 0.212], "by_temperature_w_per_m_k": {"100 K": 0.172, "150 K": 0.193, "200 K": 0.203, "250 K": 0.208, "300 K": 0.211, "400 K": 0.215, "500 K": 0.217, "600 K": 0.218}}, "dielectric_response": {"method": "Perturbation theory in r²SCAN+rVV10 by our DFT code, on one shifted k-point, with the ions' part from the harmonic modes at Γ. One soft mode can dominate that part in a cell.", "known_error": "These weren't checked against measurements, and defect levels in a quenched cell's gap can inflate them. In 99 chalcogenide cells the electronic constant was a median 6% above that of a method in VASP, and the static one 9%.", "electronic_dielectric_constant": 7.69, "static_dielectric_constant": 11.8, "mean_born_charges_e": {"As": 0.0, "Ga": 2.53, "S": -1.97}}, "run_times": ["r²SCAN+rVV10 relaxation, perturbation theory with a field and Allen–Feldman sums in our DFT code (100 atoms): 1,992 s on 16 vCPUs (AMD EPYC)."]}